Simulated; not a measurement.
{"fragment": "AlH(CH3)", "formula": "AlCH4", "covered_by": "Al*, 19 in the cell, or 16.4 a nm²", "face": "Al₃Sc(111)", "about": "Part of a network of reactions for the thermal atomic layer deposition of Al3Sc on itself. The slab was cut from the crystal at rev-vdW-DF2's lattice (a = 4.094 Å), and is 7.3 Å thick, with its lowest 50% of atoms held and Al and Sc outermost. In rev-vdW-DF2 it had the lowest surface energy of 9 endings of 5 low-index faces that aren't polar, each in its smallest cell, at chemical potentials midway between those of the film's equilibria with its two neighbouring solids. In rev-vdW-DF2's tests of this slab with Cl, CO and an adatom, a finer k-mesh than the energies' moved an energy of adsorption by up to 0.03 eV (2.3%), a wider cell (where the site was the same) by 0.04 eV (2.8%), and more held layers by 0.11 eV (7.6%), where the percentages are of those energies' mean size.", "method": "Plane-wave PAW DFT in our DFT code. rev-vdW-DF2 made the structures and vibrations, from starts that learned potentials proposed, and r²SCAN+rVV10, optB88-vdW and RPBE are single points on those structures. optB88-vdW is close kin to rev-vdW-DF2, so their agreement shows little. RPBE has no dispersion, so it binds large fragments too weakly, to the slab and to each other. A star marks what is adsorbed. Energies are electronic, with no zero-point energy unless they say so. PET-MAD ran with D3 dispersion. The slab is Al48Sc16, with its lowest 32 atoms held, in a cell of 1.16 nm² by 27.5 Å, with a dipole correction. Its k-mesh is 2×2 shifted for structures and 3×3 shifted for energies, which are extrapolated from a Gaussian smearing of 0.2 eV. Each energy had a search for lower electronic states. rev-vdW-DF2's also tested for a magnet, and the other methods have spin only where it found one. In a bond or a structure the slab's atoms are marked (s) and the layer's (l), and z is from the slab's highest atom under the layer alone. Atoms count as bonded within 1.22 times the sum of their covalent radii plus 0.1 Å, and hollows of different stacking aren't told apart. Wavenumbers are with the slab held still, so by the reduced mass the stretch of a bond to one of its atoms is too low, by up to about half where that atom is much the lighter. The layer is held still too, so the stretch of a heavy atom's bond to one of its light atoms can be several times too low. The layer serves as the surface. Its atoms stay near their places in the lowest arrangement found in which all touch the slab, and none of the slab's moves by over about 1.8 Å. Each energy is taken against that layer alone. Whatever the equation names is added to the whole layer. Whether such a layer would form, or last at a process's temperature, isn't tested here.", "the_layer_alone_in_rev-vdW-DF2": {"copies_by_their_bonds": {"Al to 2 Al and 1 Sc": 5, "Al to 1 Al": 5, "Al to 1 Al and 1 Sc": 4, "Al to 1 Sc": 2, "Al to 3 Al": 2, "Al to 2 Al": 1}, "contacts_of_bonding_length_between_copies": {"Al–Al": 57}}, "known_errors": ["Against 9 binding energies of H, O and small molecules on Ru, Rh and Ir, derived from measurements, the mean absolute error was 0.33 eV (29% of the mean size) in rev-vdW-DF2, 0.49 (43%) in r²SCAN+rVV10, 0.33 (29%) in optB88-vdW and 0.29 (25%) in RPBE. In rev-vdW-DF2, all of them were too strong. RPBE's error is mostly that of NH₃ and two alkanes, which it binds too weakly or not at all. In rev-vdW-DF2, 7 differences between them of over 0.2 eV (0.61 on average) were 25% off, and 100% had the right sign. So rev-vdW-DF2 missed our pass mark (0.2 eV and 25%, with differences under 50% off and 85% right in sign). Trends between faces are barely tested. No measured case had a halogen, a precursor or a large ligand, or was on Mo or a compound.", "In all 26 whole reactions that were checked against tabulated enthalpies (of metal halides, carbonyls and RuO₄), all four methods put the way from the gaseous precursor to the film too far uphill, by a mean 1.6 to 1.9 eV a molecule (47% to 57% of the mean size). Their spread doesn't show this error, and how it's shared among the steps is unknown.", "That check is of clean faces. Among spectators only two values were checked, water's binding among O on Ru and CO's barrier to burning among O on Rh (with 0.44 of a layer, against the measured 0.5), and the mean absolute error was 0.18 eV (20% of the mean size) in rev-vdW-DF2, 0.33 (37%) in r²SCAN+rVV10, 0.18 (21%) in optB88-vdW and 0.27 (30%) in RPBE. These are too few for a pass.", "A lower arrangement may exist. A fragment that is no step's reactant has seldom had such a start.", "Of 161 random states and tops on covered faces, a search twice as long from another seed found one lower by over 0.1 eV for 29 (18%), by 1.12 eV at most, and only a higher one for 25. It found one for 1 of the 2 that had none.", "In 14 random cases with no spin in the narrower cells, VASP's r²SCAN+rVV10 gave the saddles' heights over their two ends within 0.008 eV of this program's on average (1.0% of their mean size), and 0.04 eV at worst."], "search": "The learned potential PET-MAD relaxed 40 starts, and then 16 changes to the lowest. Another learned potential relaxed the lowest again, with more starts. DFT relaxed 5 of the proposed structures.", "reaction": "Al(solid) + CH4(g) → AlH(CH3)*", "its_energy_eV": {"covered": {"rev-vdW-DF2": 0.2, "r²SCAN+rVV10": 0.53, "optB88-vdW": -0.06, "RPBE": 0.63, "range": "0.69 eV, 194% of their mean size (0.59 eV without RPBE)", "signs": "differ"}, "clean": {"rev-vdW-DF2": -0.32, "r²SCAN+rVV10": -0.3, "optB88-vdW": -0.45, "RPBE": 0.06}}, "rise_from_the_clean_face_eV": {"rev-vdW-DF2": 0.52, "r²SCAN+rVV10": 0.83, "optB88-vdW": 0.39, "RPBE": 0.57, "range": "0.44 eV, 76% of their mean size (0.44 eV without RPBE)", "signs": "agree"}, "in_rev-vdW-DF2": {"bonded": "Al to 3 Al; H to 1 Al", "bonded_on_the_clean_face": "Al to 2 Al and 1 Sc; H to 1 Sc", "bonds_to_the_slab_Å": {"Al1–Al(l)": [2.54, 2.76, 2.79], "H6–Al(l)": [1.71]}, "own_bonds_Å": {"Al1–C2": 1.97, "C2–H3": 1.1, "C2–H4": 1.1, "C2–H5": 1.1, "Al1–H6": 1.81}, "bader_charge_e": "not given, as its basins were doubtful", "work_function_eV": {"the_layer_alone": 4.2, "with_it": 4.15}, "wavenumbers_cm-1": "72 84 105 116 173 211 481 621 630 650 1044 1162 1372 1392 1394 2928 3009 3012", "structure_Å": "Al1 0.00 0.00 4.82; C2 -0.86 1.18 6.14; H3 -1.96 1.08 6.09; H4 -0.54 0.93 7.16; H5 -0.61 2.23 5.94; H6 -0.52 -1.68 5.27; Al(l) -1.02 -2.39 3.79; Al(l) -0.45 -0.39 2.13; Al(l) 2.24 -0.54 3.76"}, "doubts": ["Some of these results are doubtful; see the notes after them."], "notes_on_the_results": {"doubts": ["AlH(CH3)* moves distant atoms of the slab or the layer by up to 1.3 Å, so its energy may include a change of the face itself.", "In rev-vdW-DF2 1 of 5 starts of AlH(CH3)* didn't stay as they were. The lowest of those moved an atom of the surface by 1.6 Å, 0.16 eV above the given state.", "In rev-vdW-DF2 1 of 5 starts of AlH(CH3)* on the clean face didn't stay as they were. The lowest of those became Al(CH3)* + H*, 0.14 eV above the given state, which may be short-lived."]}, "run_times": ["a search for a fragment's layers with the learned potential PET-MAD (84 atoms): 1,716 s on 16 vCPUs (AMD EPYC).", "anneals by molecular dynamics, and relaxations with a learned potential, and not DFT (83 atoms): 96 s on one shared H100.", "relaxations with a learned potential, and not DFT, 2 runs (83 to 89 atoms): 1 to 19 s each on one shared H100.", "rev-vdW-DF2 relaxation of a slab in our DFT code, 10 runs (83 to 89 atoms): 60 to 259 s each on 16 vCPUs (AMD EPYC, Intel Xeon).", "rev-vdW-DF2 single point on a slab in our DFT code, with a search for lower electronic states, 5 runs (83 to 89 atoms): 43 to 574 s each on 16 vCPUs (AMD EPYC, Intel Xeon).", "a search for a fragment's poses with the learned potential PET-MAD (89 atoms): 254 s on 16 vCPUs (AMD EPYC).", "r²SCAN+rVV10 single point on a slab in our DFT code, with a search for lower electronic states, 2 runs (83 to 89 atoms): 105 to 122 s each on 16 vCPUs (AMD EPYC, Intel Xeon).", "optB88-vdW single point on a slab in our DFT code, with a search for lower electronic states, 2 runs (83 to 89 atoms): 38 to 40 s each on 16 vCPUs (AMD EPYC, Intel Xeon).", "RPBE single point on a slab in our DFT code, with a search for lower electronic states, 2 runs (83 to 89 atoms): 32 to 84 s each on 16 vCPUs (AMD EPYC, Intel Xeon).", "rev-vdW-DF2 force constants of an adsorbate by finite differences in our DFT code (89 atoms): 414 s on 16 vCPUs (AMD EPYC)."]}